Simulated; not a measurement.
{"formula": "NaLi2YAs2", "space_group": "P-3m1", "property": "refractive index and optical absorption", "method": {"name": "r²SCAN by independent particles, moved to HSE06's gap, without excitons, local fields, phonons or spin–orbit coupling", "program": "dft", "known_error": "In our tests on 54 crystals with direct gaps over 1.2 eV, it missed the refractive index measured below the gap by 3% on average, while Abbe numbers were about a quarter too high, and absorption near the edge was often only half the measured."}, "caution": "Some of these results are doubtful; see the notes after them.", "values": {"refractive_index_at_long_wavelengths": 3.05, "electronic_permittivity": 9.33, "refractive_index_at_589_nm": 4.04, "refractive_index_at_589_nm_by_polarisation": {"across c": 3.88, "along c": 4.43}, "birefringence_at_long_wavelengths": 0.047, "birefringence_at_589_nm": 0.554, "abbe_number": null, "onset_of_direct_absorption_at_1_per_μm_eV": 2.0, "onset_above_band_gap_eV": 1.12, "onset_of_direct_absorption_at_10_per_μm_eV": 2.05, "direct_absorption_at_589_nm_per_μm": 16, "efficiency_of_an_ideal_solar_cell_0.5_μm_thick_by_direct_absorption_percent": 7.4}, "structure": {"cell": {"a": 4.3, "c": 7.105}, "sites": [["Na", "1a", 0, 0, 0], ["Li", "2d", "1/3", "2/3", 0.1748], ["Y", "1b", 0, 0, 0.5], ["As", "2d", "1/3", "2/3", 0.7386]], "relaxed_in": "r²SCAN", "starting_structure": "a calculated one, made by putting other elements into a structure from the Materials Project or the Crystallography Open Database and relaxing it with the learned potential PET-OMat"}, "ground_state": {"method": "r²SCAN", "program": "dft", "energy_above_hull_meV_per_atom": 7, "magnetic_order": "none"}, "notes_on_the_results": {"notes": ["Every transition is moved up by 0.29 eV, which makes the least direct gap 2.00 eV, as in HSE06. The band gap in HSE06 is 0.87 eV, and without phonons nothing is absorbed between the two.", "The transition across r²SCAN's least direct gap, at Γ, is allowed: its Kane energy 2|p|²/m is 2.78 eV, as a mean over polarisations (0.00 across c and 8.3 along c).", "Up to 9 eV, the mean ε₂, smoothed by 0.1 eV, has peaks of 15 at 2.9 eV and 11 at 5.3 eV.", "Light of 589 nm lies above the direct gap, so the index there is the real part of a complex one, which we haven't tested and which can change fast with the wavelength. The mean index rises by 0.5684 from 656 to 486 nm, for an Abbe number of 5.3, which doesn't count, since the crystal absorbs at or near those wavelengths.", "Sunlight (AM1.5G) offers 52.1 mA/cm² above the band gap of 0.87 eV, of which a film 500 nm thick on a mirror, with no reflection at its front, absorbs 14.6 by direct transitions. With only the radiative loss of a perfect absorber with that gap, a film's efficiency would be 7.4%. With so indirect a gap a real film also absorbs with a phonon's help, as silicon does, and could be far more efficient.", "The onsets share the error of HSE06's gap. In our tests on 27 semiconductors to which it gave under 1 eV, HSE06 missed the measured gap by 0.2 eV on average.", "The remaining notes are on the crystal's structure and ground state.", "At its size, the gap in r²SCAN is typically 20 to 40% too narrow, by our tests, and can be under half the real one."]}, "run_times": {"this_property": ["HSE06 single point with band energies (6 atoms, 196 k-points, bands at 4 k-points): 36 s on 16 vCPUs (Intel Xeon).", "r²SCAN single point with independent-particle optics (6 atoms, 320 k-points, 56 bands, k·p interpolation between the k-points): 39 s on 4 vCPUs (Intel Xeon).", "r²SCAN single point with independent-particle optics (6 atoms, 320 k-points, 1 k-point for the optics, 16 empty bands): 15 s on 4 vCPUs (Intel Xeon).", "Together these used 13 vCPU-minutes."]}}